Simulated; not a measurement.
{"formula": "C3H14AgClN6OS3", "space_group": "P-1", "property": "band gap under pressure", "method": {"name": "r²SCAN+rVV10, from cells of slightly less and more volume with the shape and atoms relaxed, at 0 K", "program": "dft", "known_error": "In our tests of r²SCAN on nine mostly stiff crystals without moments, the gap's dE/d ln V was on average 1.0 eV from the measured one and its dE/dP 7 meV per GPa, though a soft crystal's error per GPa can be many times that."}, "notes": ["Its molecules, chains or layers are only weakly bound to one another, so the modulus, and any slope per GPa, is rough.", "The remaining notes are on the crystal's structure and ground state.", "r²SCAN+rVV10 puts Cu's and Ag's filled d levels too high, so such a compound's gap is typically 0.6 to 1.1 eV too narrow, and can close."], "caution": "Some of these results are doubtful; see the notes after them.", "values": {"gap_slope_with_pressure_meV_per_GPa": -25.7, "gap_slope_with_log_volume_eV": 0.39, "least_direct_gap_slope_with_log_volume_eV": 0.47, "hydrostatic_bulk_modulus_GPa": 15.0}, "structure": {"cell": {"a": 6.051, "b": 9.963, "c": 10.865, "alpha": 99.47, "beta": 91.95, "gamma": 103.15}, "sites": [["Ag", "2i", 0.1229, 0.0307, 0.3886], ["C", "2i", 0.0832, 0.6866, 0.4571], ["C", "2i", 0.1926, 0.1938, 0.1433], ["C", "2i", 0.3853, 0.8115, 0.2064], ["O", "2i", 0.4856, 0.5283, 0.6312], ["N", "2i", 0.1081, 0.5843, 0.3673], ["N", "2i", 0.1772, 0.314, 0.1087], ["N", "2i", 0.1904, 0.7947, 0.1385], ["N", "2i", 0.2169, 0.7194, 0.5616], ["N", "2i", 0.3938, 0.1611, 0.141], ["N", "2i", 0.4821, 0.2758, 0.8288], ["H", "2i", 0.0092, 0.5639, 0.2862], ["H", "2i", 0.0304, 0.3466, 0.1161], ["H", "2i", 0.0955, 0.8669, 0.1548], ["H", "2i", 0.148, 0.7177, 0.0625], ["H", "2i", 0.1851, 0.7903, 0.6331], ["H", "2i", 0.2374, 0.5344, 0.3726], ["H", "2i", 0.3156, 0.379, 0.0831], ["H", "2i", 0.3316, 0.6623, 0.5782], ["H", "2i", 0.3418, 0.2718, 0.7736], ["H", "2i", 0.3892, 0.4372, 0.592], ["H", "2i", 0.418, 0.0798, 0.1806], ["H", "2i", 0.4396, 0.538, 0.7169], ["H", "2i", 0.4717, 0.6476, 0.095], ["H", "2i", 0.4661, 0.7684, 0.8766], ["S", "2i", 0.0469, 0.915, 0.8159], ["S", "2i", 0.1295, 0.2271, 0.5665], ["S", "2i", 0.4705, 0.9399, 0.3357], ["Cl", "2i", 0.2592, 0.543, 0.8961]], "relaxed_in": "r²SCAN+rVV10", "starting_structure": "a measured one from the Crystallography Open Database"}, "ground_state": {"method": "r²SCAN+rVV10", "program": "dft", "energy_above_hull_meV_per_atom": 40, "band_gap_eV": 3.24, "magnetic_order": "none"}, "notes_on_the_results": {"notes": ["With 2% less and more volume (steps of 0.02 in ln V), and the shape and atoms relaxed, the pressure changes by +0.32 and −0.28 GPa, which is a bulk modulus of 15.0 GPa. Each 1% of volume changes a by 0.41%, b by 0.05% and c by 0.46%, and the angles too.", "The r²SCAN+rVV10 gap changes by −9 meV when squeezed and by +6 meV when stretched, so dE/d ln V is 0.39 eV and dE/dP is −25.7 meV per GPa.", "The least direct gap changes by −10 meV when squeezed and by +8 meV when stretched, so its dE/d ln V is 0.47 eV and its dE/dP is −31.3 meV per GPa.", "A slope of under 1 eV in the volume is within the method's error, so even its sign is unsure."]}, "run_times": {"this_property": ["r²SCAN+rVV10 relaxation in a fixed cell, 11 runs (58 atoms, 72 k-points): from 43 s (1 step) to 2.8 min (7 steps) on 16 vCPUs (Intel Xeon), summing to 21 min.", "r²SCAN+rVV10 single point with band energies, 3 runs (58 atoms, 16 k-points): from 13 s (bands at 51 k-points) to 27 s (bands at 45 k-points) on 16 vCPUs, summing to 55 s.", "Together these used 5.8 vCPU-hours."]}}